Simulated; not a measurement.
{"formula": "YSc3O6", "space_group": "Ia-3", "property": "point defect", "of": {"defect": "Y vacancy"}, "method": {"name": "r²SCAN supercell at one k-point, searched from several starting structures in PBEsol, corrected for its size, and set against HSE06's band edges, with the energies of the states that are stable or nearly so from a larger supercell of 160 atoms", "program": "VASP 6.6.1, with our DFT code for the band edges and the permittivity, and pydefect 0.10.1 for the correction", "known_error": "This sort of defect wasn't checked systematically, but donors' levels deeper than 0.1 eV were 0.4 eV from measured ones on average, and anion vacancies' 0.6 eV, and localised holes were up to 0.8 eV too deep; formation energies were 0.5 eV off for Schottky and Frenkel pairs, nearly all in halides, and a like calculation of neutral oxygen vacancies was 0.8 eV off; those tests had no larger supercell."}, "notes": ["At a charge of −1 or above, the vacancy's holes can bond the anions around it in many ways. So further starting structures brought those anions together, or moved one towards the empty site. The most promising new structures, if any, were also relaxed in r²SCAN, and count where it finds them clearly lower. A still lower one isn't ruled out.", "The remaining notes are on the crystal's structure and ground state.", "The gap in r²SCAN is typically 20 to 30% too narrow, by our tests."], "caution": "Some of these results are doubtful; see the notes after them.", "values": {"host_band_gap_eV": 5.41, "stable_charges": null, "transition_levels": [{"charges": "+2/+1", "above_valence_band_eV": 0.9, "below_conduction_band_eV": 4.51}, {"charges": "+1/0", "above_valence_band_eV": 1.13, "below_conduction_band_eV": 4.28}, {"charges": "0/-1", "above_valence_band_eV": null, "below_conduction_band_eV": null}, {"charges": "-1/-2", "above_valence_band_eV": null, "below_conduction_band_eV": null}, {"charges": "-2/-3", "above_valence_band_eV": 1.75, "below_conduction_band_eV": 3.66, "kind": "hole localised at the defect"}], "formation_energy_with_fermi_level_at_valence_band_top_eV": {"+2": 4.25, "+1": 5.15, "0": 6.28, "-1": null, "-2": 8.62, "-3": 10.37}, "formation_energy_with_fermi_level_in_mid_gap_eV": 2.25, "growth_for_these_energies": {"favours_the_defect": "most", "chemical_potentials_from_elements_at_0_K_eV": {"Y": -8.04}, "in_equilibrium_with": ["the phases into which the crystal would decompose, in its place", "O₂ gas at 1000 K and 1 bar", "solid Sc₂O₃ from the Materials Project", "solid Y₃ScO₆ (structure by analogy)"]}, "opposite_growth": {"chemical_potentials_from_elements_at_0_K_eV": {"Y": -0.05}, "in_equilibrium_with": ["the phases into which the crystal would decompose, in its place", "elemental Sc", "solid Sc₂O₃ from the Materials Project", "solid Y₃ScO₆ (structure by analogy)"], "adds_to_formation_energy_eV": 7.99}, "unpaired_electrons": {"+2": 1, "+1": 0, "0": 1, "-1": 0, "-2": 1, "-3": 0}, "capture_of_a_carrier": {"charge_before": -2, "captures": "electron", "zero_phonon_line_eV": 3.66, "relaxation_energy_eV": 1.19, "mean_phonon_energy_meV": 58, "huang_rhys_factor": 20.5, "classical_barrier_to_nonradiative_capture_eV": 1.27, "emission_peak_if_radiative_eV": 2.46, "emission_width_at_300_K_eV": 0.69}}, "structure": {"cell": {"a": 10.032}, "sites": [["Y", "8a", 0, 0, 0], ["Sc", "24d", 0.2804, 0, 0.25], ["O", "48e", 0.1022, 0.1484, 0.6318]], "relaxed_in": "r²SCAN", "starting_structure": "an ordered model of a disordered alloy, made by putting other elements into a structure from the Materials Project or the Crystallography Open Database and relaxing it with the learned potential PET-OMat"}, "ground_state": {"method": "r²SCAN", "program": "our DFT code", "energy_above_hull_meV_per_atom": 33, "magnetic_order": "none"}, "notes_on_the_results": {"notes": ["Charges from +3 to −3 were calculated, in a supercell of 80 atoms whose images lie 10.0 Å apart. There, at one mean-value k-point, away from Γ, VASP relaxed 55 defect structures with PBEsol, and then, with r²SCAN, the best at each charge that the defect held. A relaxation stops, often at its first step in the second functional, once it is predicted to gain under 4 meV more in the first or 8 meV in the second, and that gain is counted. One that runs out of steps may have up to 50 meV left. The size correction (after Kumagai and Oba) uses a static permittivity of 17.1.", "Aligned by the mean electrostatic potential, HSE06's valence-band top lies 0.69 eV below r²SCAN's, and its conduction-band bottom 0.54 eV above r²SCAN's, whose gap is 4.19 eV with the supercell's settings. Unless it is said below, a deep level stays put while those edges move, so its depth changes by that edge's shift.", "With r²SCAN, VASP also relaxed the states that are stable or nearly so in a larger supercell, of 160 atoms whose images lie 14.2 Å apart, and corrected them likewise. That changed their energies by +0.09 eV at +2, +0.11 eV at +1, +0.07 eV at 0, +0.05 eV at −1, +0.04 eV at −2 with the hole trapped and +0.11 eV at −3. The results include those changes, while the structures, the relaxation that follows a capture and any other state's energy are the first cell's. Counting from the valence-band top, the first cell alone gave (+2/+1) at 0.88 eV; (+1/0) at 1.16 eV; (0/−2) unsettled at 1.18 eV; (−2/−3) at 1.68 eV. A still larger cell might move the formation energy by up to as much again, either way.", "The charges' crossing (0/−3) lies 1.36 eV above the valence-band top. At the level (−2/−3) the hole is localised on a single O (one with 3 Sc neighbours). Its energy is taken from the orbital that it empties, in the distorted cell with that orbital filled, since r²SCAN would spread it out, and moves with the valence-band top from r²SCAN to HSE06.", "At a charge of −3, its 6 nearest O (at first 2.24 Å away) move about 0.15 Å outwards. At a charge of 0, with one unpaired electron and 57% of the atoms' spin on one O, one O atom nearby moves 1.6 Å towards the site, and then has 1 O at 1.37 Å. At a charge of +1, one O atom nearby moves 1.7 Å towards the site, and then has 2 O at 1.48 Å. At a charge of +2, with one unpaired electron and 67% of the atoms' spin on two O, one O atom nearby moves 2.2 Å, into the empty site, and then has 2 O at 1.42 to 1.47 Å. At a charge of −2 the defect has the localised hole. 72% of its orbital is on one O, with 7% on another O nearby. The first O's 3 bonds to Sc, of 1.98 to 2.14 Å, lengthen by 0.13 Å.", "At a charge of −1 it or the atoms near it can rearrange, but the best such structure that was found misses being stable by 0.43 eV where it comes nearest: one O atom nearby moves 1.2 Å towards the site, and then has 1 O at 1.51 Å.", "These energies put the crystal 33 meV per atom above its competing phases of other formulas, so it is taken as level with them, which narrows the chemical potentials' range or fixes them.", "At a charge of −2 the defect can capture an electron from the conduction-band bottom, which frees 3.66 eV. The atoms then move, by 1.8 amu^½ Å in mass-weighted distance, and give 1.19 eV to phonons, so the emission peaks at 2.46 eV. Of that relaxation, 0.37 eV is the correction for the cell's size, mostly for the ions' polarisation beyond it. The motion and its forces are only those within the cell. By the forces that set off that motion, the phonons' mean energy is 58 meV, and so the Huang–Rhys factor is 21. That makes the band 0.62 eV wide at half its height in the cold, and 0.69 eV at 300 K. The two states' parabolas cross 1.3 eV up, which is the classical barrier to capture without light. Any error in HSE06's gap passes into these energies. Stiff modes rule the phonons' mean energy, so the Huang–Rhys factor is a lower bound. In our tests in GaN, this method's emission peaks were 0.15 to 0.9 eV too low.", "These further numbers aren't settled. A state at a charge of +3 isn't counted, since this method can't put a further, loosely held hole on the same footing as the trapped first one. If it is counted, then by r²SCAN's own states, at +3, +2, +1, 0, −1, −2 and −3, without the trapped one, (+3/+2) lies 0.58 eV above the valence-band top.", "The closed shell at a charge of −1 came out unstable beside a stable open one, from whose structure it wasn't started. So a lower form or spin of it may have been missed, and its energy and levels aren't settled. With the Fermi level at the valence-band top, Sc on Y's site and a distant vacancy of Sc together cost 1.4 eV less, so there this vacancy may turn into such a pair. By this method a hole also traps itself in the perfect crystal, by 0.48 eV, so no more than the rest of its depth binds it to the defect.", "These numbers aren't settled, and are only for information. The charges that came out stable are +2, +1, 0, −2 and −3. With the Fermi level at the valence-band top, the formation energy came out at 7.87 eV at a charge of −1. Counted from the valence-band top, the runs put the level (0/−2) at 1.17 eV.", "O₂ is taken as no richer than at 1000 K and 1 bar, and all else is at 0 K. With the Fermi level less than 1.95 eV below the conduction-band bottom its energy is below zero, so it would form until it had pushed the Fermi level back.", "The size correction reaches 1.6 eV in the first supercell, so the energy at a charge of −3 is less sure. The charge +1 is stable by only 0.11 eV, which is within this method's error, so it may not be stable at all. Only the nearest neighbours are listed, so longer bonds may be left out. HSE06 often makes so wide a gap too narrow, by a few tenths of an eV or, in the widest, by over 2 eV, so levels may lie further from one edge or both than is given, and one just inside the true gap may be missed. The edges' error also passes into the formation energies of charged states, and of those with a shallow or localised carrier."]}, "run_times": {"this_property": ["Our DFT code, r²SCAN single point (40 atoms, 3×3×3 k-mesh): 6 s on 16 vCPUs (AMD EPYC).", "Our DFT code, HSE06 single point with band energies (40 atoms, 3×3×3 k-mesh, bands at 4 k-points): 2.9 min on 16 vCPUs (AMD EPYC).", "Our DFT code, r²SCAN single point with band energies (40 atoms, 32 k-points, bands at 4 k-points): 40 s on 4 vCPUs (Intel Xeon Platinum 8259CL).", "Our DFT code, r²SCAN DFPT Γ-point phonons, permittivity and Born charges with their ground state (40 atoms, 3×3×3 k-mesh, further k-points of its own for the field's response): 1.7 min on 16 vCPUs (AMD EPYC).", "pydefect, finite-size charge corrections, 70 runs: 2 to 5 s each on 4 vCPUs, summing to 2.8 min.", "Its runs, timed or not, include those on the perfect crystal, and any on an element, but not those behind its hull of competing phases."]}}